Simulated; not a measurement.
{"property": "capture of carriers at a defect's level", "host": "wurtzite GaN", "formula": "GaN", "space_group": "P6_3mc", "defect": "F on a site of N next to F on a site of N", "symbol": "F_N–F_N", "level": "(+2/+1)", "series": ["Capture at the levels of F_N–F_N in wurtzite GaN", "Capture at the (+2/+1) level of F_N in wurtzite GaN, alone and with a neighbouring defect"], "method": "Every value is calculated by DFT, and not measured, in our plane-wave PAW DFT code. Each is under its method's name: the screened hybrid HSE06; DD-r²SCAN, which is r²SCAN with a share of 1/ε∞ = 0.184 of unscreened exact exchange; the middle-range hybrid HISS; or plain r²SCAN, whose gap is too narrow. The cell has 156 sites, on r²SCAN's lattice, with one mean-value k-point and smooth cutoffs centred on 510 eV (HSE06 and HISS) and 570 eV (DD-r²SCAN and r²SCAN). Each charge's start came from a search of many sites, shapes and spins in r²SCAN and HSE06, on an earlier build. HSE06 relaxed those starts. To find two states that a downhill path joins, one charge's structure is then given the other charge and relaxed. Each method relaxed both states at those spins, and followed each along the line through the minima, with closed shells kept unpolarised. Lower electronic states were searched for at both minima's structures, and not at the other points. The points take a looser SCF tolerance than the default, which moved a test's energy by under 0.2 meV. Where the carrier leaves its orbital on the defect, the difference of the two curves is extended as a straight line. Levels have Kumagai and Oba's correction (Phys. Rev. B 89, 195205), and count from that method's own band edges. The ions beyond the cell are added, as a second vibration that a point charge displaces, to the relaxation energies, Huang–Rhys factors, light, barriers and cross-sections. Cross-sections follow Alkauskas, Yan and Van de Walle (Phys. Rev. B 90, 075202), on each method's anharmonic curves. All take HSE06's electron–phonon coupling with the bands within 26 meV of the edge, uncorrected for the cell's charge, and a point charge's Sommerfeld factor at HSE06's harmonic mean mass. That analysis is by our own code. There is no spin–orbit coupling, dispersion term, vibrational entropy or narrowing of the gap by vibrations.", "lab_check": {"result": "This kind missed most of the marks that were set before it was compared with measurements. Only its levels passed. The figures are HSE06's, mostly for Si, Ge and GaN, and no gate oxide or silicon nitride was checked.", "levels": "Passed in HSE06 and DD-r²SCAN, and missed in the other two. 55 of 57 were found, and missed by 0.13 eV on average (10% of the gap), and by up to 0.67. DD-r²SCAN's missed by 0.13, HISS's by 0.18 and r²SCAN's by 0.28. Differences within a host missed by 0.14 eV, which is 90% of their mean size, though those over 0.2 eV had the right sign in 93% of pairs. The only three in oxides (Ga₂O₃ and ZnO) were all about 0.4 eV too shallow (34 to 71% of their depth). HSE06's gaps of GaN and AlN are 8% too narrow, and the other hybrids' 5 to 16% too wide. Oxides' gaps may be further off.", "relaxation_energies": "Missed. 20 were too large by 0.17 eV on average (53% of the measured mean), as an offset and not a factor, and the other hybrids' were larger still. In GaN about 0.07 eV of that comes from how the measured ones are defined. Changes within a host were good to 28%, and those over 0.1 eV had the right sign in 96% of pairs. Ten phonon energies were 37% too low, largely as they leave out the ions beyond the cell.", "light": "Missed. All 16 energies were too low, by 0.45 eV on average (17%; DD-r²SCAN's missed by 12% and HISS's by 11%) and by up to 1.3 in ZnO, though changes over 0.2 eV within a host all had the right sign. Ten widths in GaN were within 11% on average, but their order was unreliable.", "cross_sections": "Missed badly. 30 of 44 got a value. The 16 that release under three times their relaxation energy were off by a median factor of 10, and by up to 10⁵. The other 14 were off by a median factor of about 6,000, and by up to 10¹⁰ or more, nearly all too low, as were all 7 at attractive centres.", "barriers": "Missed. The cross-sections' own had a value for only 11, which missed by 0.02 eV on average, or as much as their size. Of the 16 classical barriers on the curves, 8 were under 0.1 eV, and the rest were 0.12 to 2.3 eV. So a high barrier or a small cross-section here doesn't show that the real capture is slow."}, "known_error": "A random sample, of 69 levels of 25 defects, was repeated in HSE06 in a cell about twice as large, at one k-point. In gaps over 2 eV the levels moved by 0.3% of the gap on average, the relaxation energies by 1.5% of their mean and the barriers by 5% of theirs. In narrower gaps those were 1.3%, 7% and 27%, the last mostly in a few cases. Cross-sections typically moved under twofold, but at worst by over 10⁵ (in Ge). By the later, fuller set of those repeats, about one in nine distances between the minima, and one in seven Huang–Rhys factors, moved by 10% or more. Searching 26 crossings in all coordinates changed their barriers by about 20% of their mean, and lowered 5 by over 0.1 eV. In a small cell, VASP's HSE06 repeated 172 sums of the two relaxation energies to 0.3% of their mean in the wider gaps, and to 0.5% in the narrower. In one more it ended in another electronic state, and was 55% higher. A barrier that rests on an extended curve is rough. Searching 61 defects again, with three times the random moves, found a lower state at 7 of their 183 stable charges (4%).", "definitions": "Q is the mass-weighted distance along the straight line from the higher charge's minimum (x = 0) to the lower's (x = 1). A charge's relaxation energy is its energy at the other's structure above its own minimum. Its phonon energy is from the cell's curvature along Q about that minimum, and its Huang–Rhys factor counts the phonons in its relaxation. A barrier on the curves is the least classical energy at which the two states meet, with the carrier at its band's edge. Tunnelling or a crossing off the line can make a real activation energy far lower, and a repulsive centre's field adds to it. Marcus's is (released − λ)²/4λ, for the mean relaxation energy λ, where the two are within twofold. A capture is inverted if it releases more than the final charge's relaxation energy. Light's energies are vertical ones, between the level and that band's edge. They're given where they lie in the gap and both charges keep the carrier on the defect, and don't show that it glows. A width is at half height, for a Gaussian. It takes one vibration along the line for all those in the cell, and so is narrower than they would give wherever soft and stiff ones both take part. A cross-section is for direct capture by many phonons alone, into one final structure, and is the coefficient over √(3kT/m), with the density-of-states mass. It leaves out capture through excited or hydrogen-like states, other vibrations, Auger capture and light, so a real one can be far larger. The carrier is taken to be in its band, though many oxides trap holes by themselves. A host's atom between the sites, with an empty site beside it, has sometimes just swung aside by about 1 Å, with its bonds whole. A small v is a vacancy.", "notes_with_values_in_HSE06_unless_they_name_another_method": ["Some of these results are doubtful; see the notes after them."], "band_gap_eV": {"HSE06": 3.21, "DD-r²SCAN": 3.69, "HISS": 4.06, "r²SCAN": 2.36}, "level_above_valence_band_eV": {"HSE06": 2.82, "DD-r²SCAN": 3.0, "HISS": 3.33, "r²SCAN": 2.17}, "distance_between_the_minima_u½Å": {"HSE06": 6.53, "DD-r²SCAN": 6.57, "HISS": 6.57, "r²SCAN": 6.5}, "longest_move_of_an_atom_Å": {"HSE06": 1.11, "DD-r²SCAN": 1.14, "HISS": 1.17, "r²SCAN": 1.09}, "part_of_each_relaxation_energy_from_ions_beyond_the_cell_eV": 0.14, "states": [{"charge": 2, "net_spin_μB": 0, "structure_in_HSE06": "One F lies between the sites, with 3 Ga at 2.04 to 2.11 Å, 1 N at 2.51 Å and 1 F at 2.55 Å. One F lies on a 4-fold site of N, with 3 Ga at 2.05 to 2.16 Å and 1 F at 2.55 Å. A 4-fold site of N is empty, 1.14 Å from the F and 3.43 Å from the F. Those two atoms are 2.55 Å apart. Of the host's other atoms, these have drawn together: Ga–Ga from 3.18 to 2.47 Å.", "relaxation_energy_eV": {"HSE06": 1.14, "DD-r²SCAN": 1.17, "HISS": 1.25, "r²SCAN": 1.08}, "phonon_energy_meV": {"HSE06": 23, "DD-r²SCAN": 24, "HISS": 24, "r²SCAN": 23}, "Huang_Rhys_factor": {"HSE06": 45.0, "DD-r²SCAN": 45.0, "HISS": 47.0, "r²SCAN": 43.0}}, {"charge": 1, "net_spin_μB": 1, "structure_in_HSE06": "One F lies between the sites, with 3 Ga at 1.87 to 2.24 Å and 1 F at 2.22 Å. One F lies 0.69 Å from a 4-fold site of N, with 3 Ga at 1.94 to 2.27 Å and 1 F at 2.22 Å. A 4-fold site of N is empty, 1.83 Å from the F and 3.82 Å from the F. Those two atoms are 2.22 Å apart. Of the host's other atoms, these have drawn together: Ga–Ga from 3.18 to 2.51 Å.", "relaxation_is_a_rough_one_from_an_extended_curve_in": "HSE06, DD-r²SCAN, HISS and r²SCAN", "relaxation_energy_eV": {"HSE06": 1.17, "DD-r²SCAN": 1.23, "HISS": 1.38, "r²SCAN": 1.02}, "phonon_energy_meV": {"HSE06": 20, "DD-r²SCAN": 21, "HISS": 21, "r²SCAN": 20}, "Huang_Rhys_factor": {"HSE06": 53.0, "DD-r²SCAN": 54.0, "HISS": 61.0, "r²SCAN": 46.0}}], "electron_capture": {"reaction": "F_N–F_N(+2) + e⁻ → F_N–F_N(+1)", "centre": "attractive", "energy_released_eV": {"HSE06": 0.39, "DD-r²SCAN": 0.69, "HISS": 0.73, "r²SCAN": 0.19}, "barrier_rests_on_an_extended_curve_in": "HSE06, DD-r²SCAN, HISS and r²SCAN", "Marcus's_barrier_eV": {"HSE06": 0.13, "DD-r²SCAN": 0.05, "HISS": 0.07, "r²SCAN": 0.17}, "absorbed_light_that_frees_the_carrier_eV": {"HSE06": 1.53, "DD-r²SCAN": 1.86, "HISS": 1.99, "r²SCAN": 1.27}, "doubts_on_the_cross_section": "An attractive centre often captures much faster through its hydrogen-like states.", "direct_multiphonon_cross_section_at_300_K_cm²": {"HSE06": 2.6e-16, "DD-r²SCAN": 1.1e-14, "HISS": 5.2e-15, "r²SCAN": 1.7e-17}, "its_range_among_the_hybrids_in_decades": 1.6, "in_HSE06": {"coupling_eV_per_u½Å": 0.032, "coupling_taken_at": "F_N–F_N(+1)", "Sommerfeld_factor_at_300_K": 15.0, "coefficient_at_300_K_cm³_per_s": 6.9e-09, "cross_section_cm²": {"150 K": 1.3e-18, "450 K": 1.6e-15}, "its_activation_energy_near_300_K_eV": 0.14}}, "hole_capture": {"reaction": "F_N–F_N(+1) + h⁺ → F_N–F_N(+2)", "centre": "repulsive", "energy_released_eV": {"HSE06": 2.82, "DD-r²SCAN": 3.0, "HISS": 3.33, "r²SCAN": 2.17}, "barrier_on_the_curves_eV": {"DD-r²SCAN": "over 2.5", "HISS": "over 2.5"}, "Marcus's_barrier_eV": {"HSE06": 0.6, "DD-r²SCAN": 0.68, "HISS": 0.77, "r²SCAN": 0.3}, "emitted_light_eV": {"HSE06": 1.68, "DD-r²SCAN": 1.83, "HISS": 2.07, "r²SCAN": 1.09}, "its_width_at_0_K_eV": {"HSE06": 0.33, "DD-r²SCAN": 0.33, "HISS": 0.33, "r²SCAN": 0.32}, "direct_multiphonon_cross_section_at_300_K_cm²": {"HSE06": "under 1e-24", "DD-r²SCAN": "under 1e-24", "HISS": "under 1e-24", "r²SCAN": 2.7e-23}, "in_HSE06": {"coupling_eV_per_u½Å": 0.04, "coupling_taken_at": "F_N–F_N(+1)", "Sommerfeld_factor_at_300_K": 0.0056}}, "agreement_between_methods": {"the_level_lies": {"in the gap's upper half": "HSE06, DD-r²SCAN, HISS and r²SCAN"}, "the_lower_barrier_on_the_curves_is": {"the electron's": "HSE06, DD-r²SCAN, HISS and r²SCAN"}, "the_electron's_capture_is": {"not inverted": "HSE06, DD-r²SCAN, HISS and r²SCAN"}, "the_hole's_capture_is": {"inverted": "HSE06, DD-r²SCAN, HISS and r²SCAN"}, "range_of_λ_among_the_hybrids_as_percent_of_its_mean": 13}, "atoms_in_HSE06": {"orbital_that_takes_the_carrier": "By Löwdin's projections at x = 0.5 and one k-point, which can make like atoms differ, it has 25% on Ga4 (mostly p), 13% on Ga1 (mostly p) and 9% on Ga5 (mostly p), and 8% on the half of the atoms that is furthest from the defect.", "bonds_and_near_distances_that_change_most_Å_from_+2_to_+1": ["Ga6–F1 2.977 → 2.113", "Ga4–F1 2.074 → 2.908", "Ga1–F1 2.036 → 1.874", "Ga7–F2 2.165 → 2.019", "Ga6–F2 2.121 → 2.265", "Ga5–F1 2.108 → 2.240"], "columns": "atom | place at x = 0, in Å from the defect's middle | move to x = 1, in Å | moments at x = 0 and 1, in μB | Bader charges likewise", "nearest_atoms": ["F1 | -0.52 -0.30 -0.26 | 0.41 0.67 0.79 | 0.00 0.02 | -0.85 -0.83", "F2 | 1.07 1.66 0.10 | 0.20 0.32 -0.22 | 0.00 0.00 | -0.82 -0.82", "Ga1 | 0.89 -1.15 0.94 | 0.06 0.05 0.06 | 0.00 0.15 | 1.21 1.22", "Ga2 | -0.46 -3.21 0.86 | -0.01 0.06 -0.05 | 0.00 0.07 | 1.15 1.18", "Ga3 | 2.81 2.43 0.86 | 0.06 0.05 -0.01 | 0.00 0.00 | 1.73 1.74", "Ga4 | -0.55 -1.31 -2.07 | -0.09 -0.05 0.32 | 0.00 0.20 | 1.72 1.23", "Ga5 | -2.31 -0.28 0.85 | 0.10 -0.11 -0.12 | 0.00 0.12 | 1.70 1.51", "Ga6 | -0.75 2.45 0.86 | -0.01 -0.09 -0.03 | 0.00 0.00 | 1.73 1.77", "Ga7 | 1.04 1.41 -2.05 | 0.01 0.01 0.00 | 0.00 0.00 | 1.73 1.75", "N1 | -2.23 1.49 0.16 | -0.05 -0.04 -0.04 | 0.00 0.01 | -1.66 -1.66", "N2 | -2.17 -0.41 -2.47 | -0.02 0.00 0.00 | 0.00 0.07 | -1.68 -1.67"]}, "curves_in_HSE06": {"columns": "x | Q in u½Å | the cell's energy in eV above its own minimum, of F_N–F_N(+2) | of F_N–F_N(+1). Brackets mark a point that the curve leaves out, as one charge's electrons are changing their state there or before it, and a dash one that wasn't obtained.", "points": ["-0.72 | -4.71 | 2.639 | (3.070)", "-0.57 | -3.72 | 1.443 | (1.902)", "-0.41 | -2.67 | 0.647 | (1.129)", "-0.25 | -1.65 | 0.213 | (0.712)", "0.00 | 0.00 | 0.000 | (0.512)", "0.10 | 0.65 | 0.023 | (0.529)", "0.20 | 1.31 | 0.082 | (0.560)", "0.30 | 1.96 | 0.166 | (0.542)", "0.40 | 2.61 | 0.264 | 0.453", "0.50 | 3.26 | 0.369 | 0.343", "0.60 | 3.92 | 0.480 | 0.237", "0.70 | 4.57 | 0.594 | 0.144", "0.80 | 5.22 | 0.715 | 0.069", "0.90 | 5.88 | 0.847 | 0.019", "1.00 | 6.53 | 0.998 | 0.000", "1.27 | 8.29 | 1.565 | 0.175", "1.49 | 9.70 | 2.291 | 0.644", "1.69 | 11.01 | 3.279 | 1.426", "1.89 | 12.35 | 4.659 | 2.618"]}, "host_crystal": {"primitive_cell_Å": ["3.1839 0.0000 0.0000", "-1.5920 2.7574 0.0000", "0.0000 0.0000 5.1846"], "supercell_matrix": [[3, -1, 1], [-2, -3, 2], [1, -2, -2]], "nearest_image_Å": 12.6, "means_over_directions_in_r²SCAN": {"optical_permittivity": 5.43, "static_permittivity": 9.95, "mean_longitudinal_optical_phonon_meV": 91}, "masses_of_one_band_and_valley_in_HSE06": {"electron": {"density_of_states": 0.2, "harmonic_mean": 0.2}, "hole": {"density_of_states": 1.4, "harmonic_mean": 0.51}}}, "notes_on_the_results": {"notes_with_values_in_HSE06_unless_they_name_another_method": ["In F_N–F_N(+2), F has left its site.", "In F_N–F_N(+1), F has left its site.", "F_N–F_N(+1) is never the lowest charge (a negative U), by at least 0.23 eV: +2 and 0 are equal at 2.59 eV from the valence band's edge.", "In HSE06, DD-r²SCAN, HISS and r²SCAN an atom moves by over 0.6 Å, so one straight vibration describes the change only roughly.", "In DD-r²SCAN and HISS the bound on the hole's barrier holds only on this straight line. Two parabolas with the mean relaxation energy would cross at under half that height, so a bent path may be far lower."]}, "run_times": ["HSE06 relaxation and search for lower electronic states in our DFT code, 3 runs (156 atoms): 20 to 27 s each on one H100.", "HSE06 in our DFT code: both charges' relaxations, the points of both curves, and the searches for lower electronic states (156 atoms): 232 s on one H100.", "HSE06 relaxation of the perfect supercell, and band edges in the primitive cell, in our DFT code (156 atoms): 16 s on one H200.", "HSE06 electron–phonon couplings with the band edges in our DFT code (156 atoms): 91 s on one H100.", "DD-r²SCAN in our DFT code: both charges' relaxations, the points of both curves, and the searches for lower electronic states (156 atoms): 305 s on one H100.", "DD-r²SCAN relaxation of the perfect supercell, and band edges in the primitive cell, in our DFT code (156 atoms): 23 s on one H200.", "HISS in our DFT code: both charges' relaxations, the points of both curves, and the searches for lower electronic states (156 atoms): 295 s on one H100.", "HISS relaxation of the perfect supercell, and band edges in the primitive cell, in our DFT code (156 atoms): 27 s on one H200.", "r²SCAN in our DFT code: both charges' relaxations, the points of both curves, and the searches for lower electronic states (156 atoms): 1,043 s on 32 vCPUs (Intel Xeon 6975P-C).", "r²SCAN relaxation of the perfect supercell, and band edges in the primitive cell, in our DFT code (156 atoms): 24 s on 32 vCPUs (AMD EPYC)."]}